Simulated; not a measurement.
{"formula": "Sr2CrMoO6", "space_group": "C2/m", "property": "Bader charges", "method": {"name": "r²SCAN+U (U = 1 eV on Cr and 2.7 eV on Mo), with Bader's analysis of the density", "program": "our DFT code", "known_error": "In our tests on over 100 crystals, our DFT code's and VASP's mean charges of an element differed by 0.01 e in the median, and by about 0.3 e at most, in perchlorates, where our DFT code's match a calculation with all the electrons."}, "notes": ["Sites are numbered by element in the order of the structure's list, and are given only where an element's atoms differ by 0.05 e or more.", "A Bader charge is not an oxidation state: in a salt it's usually smaller, and in an alloy it also counts how the atoms share the space.", "Our own script averages the atoms' charges, and gives any maximum of the density on a bond between two like atoms of a non-metal or metalloid to those atoms.", "The remaining notes are on the crystal's structure and ground state.", "The gap in r²SCAN+U may be too narrow, but a U on Mo or W can also open a gap in a crystal that is really a metal.", "r²SCAN+U can choose the wrong magnetic order, or give one to a crystal that really has none.", "With a U, an order of the d orbitals can distort a crystal far more than it really does."], "values": {"mean_charges_e": {"Sr": 1.63, "Cr": 1.91, "Mo": 2.61, "O": -1.3}, "charges_of_unlike_sites_e": {"O1": -1.26, "O2": -1.32}, "mean_basin_volumes_Å3": {"Sr": 15.5, "Cr": 7.3, "Mo": 9.0, "O": 12.2}}, "structure": {"cell": {"a": 9.513, "b": 5.594, "c": 5.609, "beta": 126.12}, "sites": [["Sr", "4i", 0.2502, 0, 0.7525], ["Cr", "2a", 0, 0, 0], ["Mo", "2d", 0, 0.5, 0.5], ["O", "4i", 0.2542, 0, 0.289], ["O", "8j", 0.0187, 0.2486, 0.7704]], "relaxed_in": "r²SCAN+U (U = 1 eV on Cr and 2.7 eV on Mo)", "starting_structure": "a calculated one from the Open Quantum Materials Database"}, "ground_state": {"method": "r²SCAN+U", "program": "our DFT code", "energy_above_hull_meV_per_atom": 0, "magnetic_order": "antiferromagnetic"}, "notes_on_the_results": {"notes": ["The remaining notes are on the crystal's structure and ground state.", "The crystal's relaxation began in space group Fm-3m with 10 atoms in the primitive cell, and didn't keep that symmetry."]}, "run_times": {"this_property": ["Our DFT code, r²SCAN+U single point with Bader charges (20 atoms, 150 k-points, spin-polarised): 27 s on 16 vCPUs (AMD EPYC)."]}}